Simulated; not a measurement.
{"formula": "Ba3WO6", "space_group": "R-3", "property": "Seebeck coefficient against doping and temperature", "of": {"carriers": "holes"}, "method": {"name": "Boltzmann equation at a constant relaxation time, on r²SCAN's bands with spin–orbit coupling", "program": "The DFT code and BoltzTraP2 26.3.1", "known_error": "In our only tests with gaps over 1 eV in r²SCAN, on three oxides and TiCoSb, whose gaps reach 2.2 eV, it fell short of all 14 measured coefficients, typically by a third."}, "notes": ["BoltzTraP2 interpolated the bands from 86 k-points that symmetry leaves distinct, and misses further points near the edges by about 1 meV.", "Each mass is that of one parabolic band with as many holes and the same conductivity or Seebeck coefficient.", "The values without an axis are for grains of all orientations side by side.", "While one sign of carrier conducts, the coefficient depends on how the relaxation time changes with energy, and not on its length. The second set of values has scattering in proportion to the density of states, which in doped crystals missed measurements by more, nearly always falling short, and sometimes had the wrong sign.", "Doping only moves the Fermi level in the static crystal's bands, which is crude at 10²¹ per cm³. Phonon drag and polarons are left out, and whether the crystal can be so doped or so heated isn't calculated.", "The remaining notes are on the crystal's structure and ground state.", "In a wide-gap oxide of Ti, V, Nb, Ta, Mo or W, the gap in r²SCAN is typically 0 to 15% below the measured edge of absorption, by our tests."], "caution": "Some of these results are doubtful; see the notes after them.", "structure": {"cell": {"a": 10.314, "c": 12.033}, "sites": [["Ba", "18f", 0.0392, 0.269, 0.2076], ["W", "3a", 0, 0, 0], ["W", "3b", 0, 0, 0.5], ["O", "18f", 0.0245, 0.1633, 0.9059], ["O", "18f", 0.0229, 0.1674, 0.4105]], "relaxed_in": "r²SCAN", "starting_structure": "a calculated one from the Alexandria database"}, "values": {"net_doping_per_cm3": [1e+18, 1e+19, 1e+20, 1e+21], "seebeck_coefficient_microvolt_per_K": {"300 K": [779, 580, 382, 184], "600 K": [847, 648, 450, 254], "900 K": [882, 684, 486, 288]}, "seebeck_coefficient_with_scattering_by_density_of_states_microvolt_per_K": {"300 K": [767, 568, 371, 182], "600 K": [848, 650, 452, 257], "900 K": [888, 690, 491, 294]}, "seebeck_coefficient_by_axis_microvolt_per_K": {"a": {"300 K": [779, 581, 382, 185], "600 K": [847, 649, 451, 254], "900 K": [882, 684, 486, 288]}, "c": {"300 K": [777, 579, 381, 184], "600 K": [846, 647, 449, 253], "900 K": [882, 683, 485, 287]}}, "conductivity_over_relaxation_time_1e18_per_ohm_m_s": {"300 K": [0.0029, 0.029, 0.29, 2.6], "600 K": [0.0021, 0.021, 0.2, 2.0], "900 K": [0.0018, 0.018, 0.18, 1.7]}, "conductivity_over_relaxation_time_by_axis_1e18_per_ohm_m_s": {"a": {"300 K": [0.0033, 0.033, 0.32, 2.9], "600 K": [0.0023, 0.023, 0.23, 2.2], "900 K": [0.002, 0.02, 0.2, 1.9]}, "c": {"300 K": [0.0021, 0.021, 0.21, 1.9], "600 K": [0.0015, 0.015, 0.15, 1.4], "900 K": [0.0013, 0.013, 0.13, 1.3]}}, "fermi_level_below_the_valence_band_top_eV": {"300 K": [-0.19, -0.13, -0.07, 0.0], "600 K": [-0.42, -0.3, -0.18, -0.06], "900 K": [-0.66, -0.49, -0.31, -0.12]}, "conductivity_mass_in_electron_masses": {"300 K": [9.7, 9.8, 9.9, 11], "600 K": [14, 14, 14, 14], "900 K": [16, 16, 16, 16]}, "seebeck_mass_in_electron_masses": {"300 K": [9.1, 9.1, 9.0, 8.4], "600 K": [7.7, 7.7, 7.7, 7.5], "900 K": [6.8, 6.8, 6.8, 6.6]}, "highest_power_factor_over_relaxation_time_1e10_W_per_m_K2_s": {"300 K": 8.8, "600 K": 13, "900 K": 14}, "doping_at_that_power_factor_per_cm3": {"300 K": 9e+20, "600 K": 1e+21, "900 K": 1e+21}, "seebeck_coefficient_at_that_power_factor_microvolt_per_K": {"300 K": 191, "600 K": 254, "900 K": 288}, "gap_of_these_bands_eV": 3.4}, "ground_state": {"method": "r²SCAN", "program": "dft", "energy_above_hull_meV_per_atom": 66, "magnetic_order": "none"}, "notes_on_the_results": {"notes": ["The holes are so heavy that they may hop rather than move in bands, which the calculation assumes.", "The bands have a gap of 3.40 eV, against a gap of 3.44 eV without spin–orbit coupling.", "Within 0.3 eV of their top, the valence bands have maxima at a point near k = (0.07, 0.18, 1.08) (2 valleys), at the zone-boundary point k = (0, 1, 0.5) (one valley, 0.04 eV lower), at the zone-boundary point k = (0, 1, 0.5) (one valley, 0.14 eV lower) and at the zone-boundary point k = (0, 1, 0.5) (one valley, 0.15 eV lower). Here k is in the reciprocal axes of the conventional cell. Valleys with a barrier of under 15 meV between them count as one.", "The highest power factor is sought among the dopings of 10¹⁷ to 10²¹ per cm³ that give the coefficient the carriers' own sign, and leave the Fermi level within 0.5 eV of the gap. At 600 and 900 K it is still rising at one of those limits.", "The remaining notes are on the crystal's structure and ground state.", "The crystal lies 66 meV per atom above another structure of this formula, one built by analogy with a form of Sr₃WO₆, in space group P1."]}, "run_times": {"this_property": ["r²SCAN+SOC single point with band energies, 2 runs (20 atoms, 32 k-points): 25 s (bands at 20 k-points) and 82 s (bands at 94 k-points) on 16 vCPUs (Intel Xeon).", "BoltzTraP2, band interpolation and Boltzmann transport (20 atoms, 23 bands, 86 irreducible k-points): 6 s on 4 vCPUs (AMD EPYC).", "BoltzTraP2, band interpolation and search for valleys (20 atoms, 23 bands, 86 irreducible k-points): 2 s on 4 vCPUs (AMD EPYC).", "Together these used 29 vCPU-minutes."]}}